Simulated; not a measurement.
{"formula": "Li3N", "space_group": "P6/mmm", "property": "the band gap in LAK, TASK, mTASK or HLE17, semilocal stand-ins for a hybrid", "method": {"name": "a meta-GGA made for gaps, starting from the crystal as relaxed in r²SCAN", "program": "VASP 6.6.1", "settings": {"functional": "TASK"}, "run_in": "TASK", "in_general": "Each meta-GGA is self-consistent on the ground state's structure and magnetic order, without spin–orbit coupling. In our tests against measured gaps, mean errors for s–p semiconductors and wide-gap insulators were: TASK +0.1 and −0.5 eV, mTASK +0.4 and +0.5, LAK −0.2 and −2.4, HLE17 −0.3 and −1.7, and r²SCAN −0.6 and −2.5. All were low for oxides with empty d shells, and TASK averaged −0.7 in oxides and fluorides. VASP gives the levels, and our own scripts find the band edges. Any check in GPAW calls Libxc through a wrapper of our own for LAK and HLE17, and makes some of its PAW files afresh."}, "values": {"band_gap_in_TASK_in_eV": 1.98, "excess_of_the_least_direct_gap_over_the_band_gap_in_TASK_in_eV": 0.2}, "structure": {"cell": {"a": 3.61, "c": 3.856}, "sites": [["Li", "1a", 0, 0, 0], ["Li", "2d", "1/3", "2/3", 0.5], ["N", "1b", 0, 0, 0.5]], "relaxed_in": "r²SCAN", "starting_structure": "a measured one from the Crystallography Open Database"}, "notes_on_the_results": {"notes": ["Band gap in TASK, by VASP, on the structure that r²SCAN gave: 1.98 eV, indirect, from A to Γ. The least direct gap is 2.17 eV, at Γ.", "Band gap in r²SCAN itself, by our DFT code in the ground state: 1.48 eV, indirect, from A to Γ."]}, "run_times": {"this_calculation": ["VASP, TASK ground state and band-edge search (4 atoms, 294 k-points): 31 s on 16 vCPUs (AMD EPYC)."]}}